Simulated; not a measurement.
{"step": "HBr* + O* → OH* + Br*", "face": "Mo(110)", "about": "Part of a network of reactions for the thermal atomic layer deposition of Mo on itself. The slab was cut from the crystal at rev-vdW-DF2's lattice (a = 3.149 Å), and is 6.7 Å thick, with its lowest 50% of atoms held. In rev-vdW-DF2's tests of this slab with Cl, CO and an adatom, a finer k-mesh than the energies' moved an energy of adsorption by up to 0.03 eV (1.5%), a wider cell (where the site was the same) by 0.02 eV (0.8%), and more held layers by 0.02 eV (0.9%), where the percentages are of those energies' mean size. ", "method": "Plane-wave PAW DFT in our DFT code. rev-vdW-DF2 made the structures and vibrations, from starts that learned potentials proposed, and r²SCAN+rVV10, optB88-vdW and RPBE are single points on those structures. optB88-vdW is close kin to rev-vdW-DF2, so their agreement shows little, and RPBE has no dispersion, so it binds large fragments too weakly. A star marks what is adsorbed. Each fragment is alone in its cell on a clean face, where a film that grows is crowded and rough. Energies are electronic, with no zero-point energy unless they say so. The slab is Mo64, with its lowest 32 atoms held, in a cell of 1.12 nm² by 25 Å, with a dipole correction. Its k-mesh is 2×2 shifted for structures and 3×3 for energies, which are extrapolated from a Gaussian smearing of 0.2 eV. Each energy had a search for lower electronic states. rev-vdW-DF2's also tested for a magnet, and the other methods have spin only where it found one. Wavenumbers are with the slab held still, so by the reduced mass the stretch of a bond to one of its atoms is too low, by up to about half where that atom is much the lighter. Reactants and products are each at their lowest found, and apart, from runs that aren't among those timed here. Atoms count as bonded within 1.22 times the sum of their covalent radii plus 0.1 Å, and hollows of different stacking aren't told apart.", "search": "The learned potential PET-MAD began 18 scans and 40 guesses with the bonds half made, and refined the lowest, which it also tried at 24 other places. Another learned potential climbed from 32 copies of the lowest tops. DFT tried 3 of the lowest paths, and a lower one may exist. Moves between sites and conformers are taken to be faster than the step. One calculator jumped between all these structures, which is the likely cause of any warning on its trajectory's energy.", "known_errors": ["Against 15 barriers of small molecules on Ru, Rh, Ir and NiAl, derived from measurements (three are those of functionals that match molecular beams, one of them RPBE), the mean absolute error was 0.41 eV (46% of the mean size) in rev-vdW-DF2, 0.50 (55%) in r²SCAN+rVV10, 0.35 (39%) in optB88-vdW and 0.16 (18%) in RPBE. On average rev-vdW-DF2 put the 7 from the gas 0.56 eV (77%) too low, the 5 splittings on the surface 0.29 eV (31%) too low and the 3 recombinations 0.28 eV (22%) too high. In rev-vdW-DF2, 29 differences between them of over 0.2 eV (0.87 on average) were 58% off, and 86% had the right sign. So rev-vdW-DF2 missed our pass mark (0.2 eV and 25%, with differences under 50% off and 85% right in sign). RPBE met it. Trends between faces are barely tested. No measured case had a halogen, a precursor or a large ligand, or was on Mo or a silicide.", "A random 162 steps were searched again on PET-MAD alone, about three times as hard and from another seed. In rev-vdW-DF2 its top was over 0.1 eV lower (about 14% of a typical barrier) in 24, and that much higher in 11. Only 10 of the lower ones were converged saddles that lead to the products, and those were at most 0.5 eV lower.", "As a test of the program alone, VASP made r²SCAN+rVV10 single points on the same structures for 1099 steps of smaller fragments without spin. Its barriers differed from our DFT code's by a mean 0.004 eV (0.6% of their mean size), and by at most 0.03."], "outcome": "The top is a saddle that was converged on DFT's forces, with a negative curvature along its mode. DFT relaxations from its two sides gave the structures before and after it. Those could stop at 0.05 eV/Å, so either may be a shelf and no true minimum.", "top_above_the_reactants_eV": {"rev-vdW-DF2": 0.02, "r²SCAN+rVV10": 0.01, "optB88-vdW": 0.02, "RPBE": 0.07, "range": "0.06 eV, of values near zero (0.01 eV without RPBE)"}, "reaction_energy_eV": {"rev-vdW-DF2": -1.44, "r²SCAN+rVV10": -1.61, "optB88-vdW": -1.44, "RPBE": -1.38, "range": "0.23 eV, 16% of their mean size (0.17 eV without RPBE)", "signs": "agree"}, "rates": {"about": "By transition-state theory, at kT/h over the highest in free energy of the top and the two sides, with no tunnelling, diffusion or count of equivalent paths. Where two fragments meet, a constant is per site, and is to be multiplied by both coverages. The adsorbate's atoms vibrate harmonically on a rigid slab, with imaginary modes and those under 50 cm⁻¹ raised to that, which understates the entropy of what is loosely bound.", "°C": [200, 300, 400], "forward": {"rev-vdW-DF2_zero_point_change_to_the_top_eV": 0.0, "rev-vdW-DF2_prefactor_over_the_top_at_300_°C_per_s": "2.0e+12", "log10_rate_constant_per_s": {"rev-vdW-DF2": [12.1, 12.1, 12.1], "r²SCAN+rVV10": [12.2, 12.2, 12.2], "optB88-vdW": [12.0, 12.1, 12.1], "RPBE": [11.5, 11.7, 11.8], "range": [0.7, 0.5, 0.4], "range_without_RPBE": [0.2, 0.1, 0.1]}}, "backward": {"rev-vdW-DF2_zero_point_change_to_the_top_eV": -0.13, "rev-vdW-DF2_prefactor_over_the_top_at_300_°C_per_s": "6.4e+12", "log10_rate_constant_per_s": {"rev-vdW-DF2": [-1.4, 1.1, 2.9], "r²SCAN+rVV10": [-3.0, -0.2, 1.7], "optB88-vdW": [-1.5, 1.1, 2.8], "RPBE": [-1.2, 1.3, 3.0], "range": [1.8, 1.5, 1.3], "range_without_RPBE": [1.6, 1.3, 1.2]}}}, "in_rev-vdW-DF2": {"apart": {"HBr*": "Br to 2 Mo", "O*": "O to 3 Mo", "Br*": "Br to 3 Mo", "OH*": "O to 3 Mo"}, "along_the_path": {"before": {"eV_against_the_top_on_the_structures_mesh": -0.05, "parting_Br1–H2_Å": 1.5, "forming_H2–O3_Å": 2.95, "bonded": "Br to 2 Mo; O to 3 Mo"}, "top": {"eV_against_the_top_on_the_structures_mesh": 0.0, "parting_Br1–H2_Å": 1.51, "forming_H2–O3_Å": 1.94, "bonded": "Br to 2 Mo; O to 3 Mo"}, "after": {"eV_against_the_top_on_the_structures_mesh": -1.36, "parting_Br1–H2_Å": 3.03, "forming_H2–O3_Å": 0.97, "bonded": "Br to 3 Mo; O to 3 Mo"}}, "at_the_top": {"bonds_to_the_slab_Å": {"Br1–Mo(s)": [2.77, 2.87], "O3–Mo(s)": [2.06, 2.07, 2.12]}, "own_bonds_Å": {"Br1–H2": 1.51}, "bader_charge_e": -1.11, "bader_charges_e": {"Br1": -0.21, "H2": 0.21, "O3": -1.11}, "work_function_eV": {"clean": 4.84, "with_it": 4.44}, "d_band_centre_of_the_bonded_atoms_when_clean_eV": -0.21, "largest_move_of_a_slab_atom_Å": 0.12, "wavenumbers_cm-1": "92i 56 92 202 330 413 491 523 1797", "structure_Å": "Br1 0.00 0.00 2.45; H2 1.47 0.33 2.43; O3 3.02 0.38 1.27; Mo(s) 0.05 -1.32 0.02; Mo(s) -0.90 1.30 0.06; Mo(s) 2.81 -1.28 0.07; Mo(s) 1.80 1.38 -0.06; Mo(s) 4.56 1.24 0.10"}}, "run_times": ["a search for a fragment's poses with the learned potential PET-MAD (66 atoms): 82 s on 16 vCPUs (AMD EPYC).", "a search for a step's saddles with the learned potential PET-MAD (67 atoms): 1,091 s on 16 vCPUs (AMD EPYC).", "rev-vdW-DF2 search for a saddle and its ends in our DFT code, with the learned potential PET-MAD choosing the steps, 2 runs (67 atoms): 545 to 668 s each on 16 vCPUs (AMD EPYC).", "rev-vdW-DF2 relaxation of a slab in our DFT code (64 atoms): 29 s on 16 vCPUs (AMD EPYC).", "rev-vdW-DF2 single point on a slab in our DFT code, with a search for lower electronic states, 3 runs (64 to 67 atoms): 20 to 315 s each on 16 vCPUs (AMD EPYC).", "r²SCAN+rVV10 single point on a slab in our DFT code, with a search for lower electronic states, 2 runs (64 to 67 atoms): 166 to 202 s each on 16 vCPUs (AMD EPYC).", "optB88-vdW single point on a slab in our DFT code, with a search for lower electronic states, 2 runs (64 to 67 atoms): 41 to 69 s each on 16 vCPUs (AMD EPYC).", "RPBE single point on a slab in our DFT code, with a search for lower electronic states, 2 runs (64 to 67 atoms): 45 to 56 s each on 16 vCPUs (AMD EPYC).", "searches for saddles and their ends with a learned potential, and not DFT (67 atoms): 26 s on one shared H100.", "rev-vdW-DF2 force constants of an adsorbate by finite differences in our DFT code (67 atoms): 278 s on 16 vCPUs (AMD EPYC)."]}